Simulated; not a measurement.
{"formula": "KOs2O6", "space_group": "P-1", "property": "magnetic moments under pressure", "method": {"name": "r²SCAN, from cells of slightly less and more volume with the shape and atoms relaxed, at 0 K", "program": "dft", "known_error": "In our tests of r²SCAN on three strongly magnetic metals, the net moment's fall with pressure was within 12% of the measured one in two of them, but three times too small in YFe₂, and in 29 crystals whose d ln m/d ln V was 1 or more, another meta-GGA found no magnetic order in half, and typically differed by a factor of two in the rest."}, "notes": ["The values leave out spin–orbit coupling.", "The remaining notes are on the crystal's structure and ground state.", "Without a U, r²SCAN can turn an insulating oxide or halide with moments into a metal.", "The magnetic orders were compared without spin–orbit coupling, which is strong on Os, and can change which is lowest.", "r²SCAN can give a metal moments that are too large, or that the real one lacks, and can choose the wrong order."], "values": {"log_moment_slope_with_log_volume": -0.07, "hydrostatic_bulk_modulus_GPa": 89.6}, "measured": ["Measured on K(OsO3)2 (Fd-3m): bulk modulus 154 GPa (295 K, synchrotron powder XRD in a diamond anvil cell to 32.5 GPa)."], "structure": {"cell": {"a": 5.605, "b": 6.441, "c": 7.255, "alpha": 65.43, "beta": 70.27, "gamma": 75.56}, "sites": [["K", "2i", 0.1908, 0.2013, 0.3905], ["Os", "2i", 0.1846, 0.8586, 0.952], ["Os", "2i", 0.3669, 0.4127, 0.7368], ["O", "2i", 0.0141, 0.3898, 0.8741], ["O", "2i", 0.0996, 0.9796, 0.1749], ["O", "2i", 0.3034, 0.7181, 0.7377], ["O", "2i", 0.3006, 0.5424, 0.4629], ["O", "2i", 0.379, 0.1087, 0.7582], ["O", "2i", 0.4865, 0.6885, 0.0398]], "relaxed_in": "r²SCAN", "starting_structure": "a calculated one from the Materials Project"}, "ground_state": {"method": "r²SCAN", "program": "dft", "energy_above_hull_meV_per_atom": 0, "magnetic_order": "antiferromagnetic"}, "notes_on_the_results": {"notes": ["With 2% less and more volume (steps of 0.02 in ln V), and the shape and atoms relaxed, in the same magnetic order, the pressure changes by +1.88 and −1.70 GPa, which is a bulk modulus of 89.6 GPa. Each 1% of volume changes a by 0.54%, b by 0.14% and c by 0.39%, and the angles too.", "The integral of the spin density's size, which is 0.14 μB per atom, changes by +0.14% when squeezed and by −0.13% when stretched, so d ln m/d ln V is −0.07.", "The remaining notes are on the crystal's structure and ground state.", "Spin–orbit coupling takes the ground state's largest spin moment from 0.39 to 0.19 μB."]}, "run_times": {"this_property": ["r²SCAN relaxation in a fixed cell, 9 runs (36 atoms, 216 k-points, spin-polarised): from 3.0 min (4 steps) to 8.2 min (7 steps) on 16 vCPUs, summing to 44 min."]}}